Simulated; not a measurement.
{"title": "Self-diffusion of Nb in Nb₂N, by Nb vacancies", "series": ["Guests in Nb₂N, on the Nb site"], "method": "Plane-wave PAW DFT in our DFT code, in a neutral periodic cell of the ideal crystal, of fixed size, at 0 K, with no zero-point energy or spin–orbit coupling. The learned potential PET-OMat-S 1.0 proposed starting structures, and gives none of the values. r²SCAN relaxed them with quicker settings: a 2×2×2 k-mesh, a smearing of 0.2 eV, coarser grids, larger cores for a host's late metals, and plane waves that fade out around 390 eV. r²SCAN's energies are single points at those structures, on a 6×6×6 mesh (interpolated from a coarser one) with that cutoff at 510 eV and a search for lower electronic and magnetic states, and are extrapolated from a smearing of 0.1 eV to none. PBEsol, RPBE and optB86b-vdW gave single points on the coarse mesh, with spin only where r²SCAN has moments and with those structures stretched to each one's own lattice, and take r²SCAN's correction for the mesh.", "search": "The potential found 27 forms and tried 101 paths between them. r²SCAN then made 18 relaxations, screened the saddles that could matter by single points, and made 15 climbing-image elastic bands, from bent starts. No saddle's vibrations were calculated. The search allows one vacancy, within 5.5 Å of the guest, and at most one host atom on a wrong site, so it leaves out clusters of vacancies. This is diffusion through the perfect lattice, while in a real film grain boundaries are often much faster.", "definitions": "The guest is one marked atom of the host's. The migration barrier is the highest saddle of the lowest path found on which the guest can travel without end, over the defect's lowest form. The activation energy also has the cost of making the vacancy. A removed host atom goes to a reservoir at either of two limits. Each is where the host meets that pure element (body-centred cubic Nb; N₂ gas) or, if that comes first, where the other element's vacancies cost nothing. Each method has its own limits, which are named as in r²SCAN. These are outer bounds, which ignore antisites, the host's other compounds and any that the guest would form. A relaxation volume is by how much the defect would swell the crystal at a fixed shape (which the bulk modulus also assumes), and directions are on the conventional cell's three axes.", "known_errors": "Against measurements, the main method's activation energies with equilibrium vacancies, taken at a pure element's chemical potential or midway between the two and not at these records' narrower limits, were 51% off on average (2.25 eV, and at worst 101% too high, for Mo in MoSi₂) for 10 cases in TiC, ZrC, NbC, NiAl, MoSi₂, TiSi₂, CoSi₂ and TiN, and 9 were too high. That misses our mark for the values. The other functionals erred alike. The cell's size and the search's limits explain a part. The rest, which wasn't tested, is probably that real samples are off stoichiometry, and diffuse by clusters of defects or along boundaries. So diffusion in a real film may be many decades faster. The barrier wasn't checked apart from the other terms. In tests, a final mesh 1.6 times as dense moved 9 barriers by 0.01 eV on average (0.4% of their size, and 0.03 eV at most), and 21 vacancies' formation energies by 0.03 eV on average (1.4% of their size, and 0.13 eV at most). Cells of twice the size moved 14 barriers by 0.09 eV on average (3.0% of their size, and 0.39 eV at most), and 12 vacancies' formation energies by 0.07 eV on average (2.3% of their size, and 0.29 eV at most). VASP in our DFT code's place moved 7 barriers by 0.01 eV on average (0.3% of their size, and 0.02 eV at most), and 4 vacancies' formation energies by 0.01 eV on average (0.3% of their size, and 0.02 eV at most). The search can miss a lower path or form. Of 53 routes that a test searched again, twice as hard and with other potentials, 4 ended with a saddle or a resting form over 0.1 eV lower, and 2 with one that much higher, by up to 23% of the barrier. ", "host": {"name": "Nb₂N", "structure": "ε-Fe₂N type, a hexagonal metal with half its octahedral holes filled", "space_group": "P-31m (162)", "r²SCAN lattice constants, Å": [5.304, 5.304, 4.977], "r²SCAN bulk modulus, GPa": 270, "supercell": "108 sites, at least 11.72 Å from their images", "formation energy, eV per atom": {"r²SCAN": -1.05, "PBEsol": -1.07, "RPBE": -0.81, "optB86b-vdW": -1.05}, "r²SCAN mean Bader charges, e": {"Nb": 0.89, "N": -1.78}, "r²SCAN chemical potentials, in eV from the pure elements'": {"Nb-rich": {"Nb": 0.0, "N": -3.15}, "N-rich": {"Nb": -1.58, "N": 0.0}}}, "values": {"migration barrier, eV": {"r²SCAN": 3.12, "PBEsol": 3.21, "RPBE": 3.0, "optB86b-vdW": 3.09}, "vacancy's formation energy, eV": {"against pure Nb": {"r²SCAN": 2.93, "PBEsol": 3.18, "RPBE": 2.66, "optB86b-vdW": 3.1}, "Nb-rich": {"r²SCAN": 2.93, "PBEsol": 3.18, "RPBE": 2.66, "optB86b-vdW": 3.1}, "N-rich": {"r²SCAN": 1.35, "PBEsol": 1.58, "RPBE": 1.44, "optB86b-vdW": 1.52}}, "activation energy with equilibrium vacancies, eV": {"Nb-rich": {"r²SCAN": 6.05, "PBEsol": 6.39, "RPBE": 5.66, "optB86b-vdW": 6.19}, "N-rich": {"r²SCAN": 4.48, "PBEsol": 4.78, "RPBE": 4.44, "optB86b-vdW": 4.62}}, "directions": "That barrier is for travel within the (0 0 1) plane or any equivalent. A vacancy that goes further than 5.5 Å from the guest wasn't tried, and might open more directions at that barrier.", "migration barrier in all three dimensions (an upper bound), eV": {"r²SCAN": 3.76, "PBEsol": 3.77, "RPBE": 3.61, "optB86b-vdW": 3.66}, "agreement": "r²SCAN, PBEsol, RPBE and optB86b-vdW put the migration barrier from 3.00 to 3.21 eV, a spread of 7% of r²SCAN's value."}, "rates": {"about": "Each is log₁₀ of a rate in s⁻¹, as ν exp(−E/kT) with that functional's energy. ν is 4.2 THz, the frequency in a sine-shaped well of the limiting hop's r²SCAN height, length and mass. That leaves out the entropy and the number of equivalent hops, which can add two or more decades, and an error of 0.1 eV is 0.75 decades at 400 °C.", "one vacancy's passages over the highest saddle": {"100 °C": {"r²SCAN": -29.6, "PBEsol": -30.7, "RPBE": -27.9, "optB86b-vdW": -29.2}, "400 °C": {"r²SCAN": -10.8, "PBEsol": -11.4, "RPBE": -9.8, "optB86b-vdW": -10.5}, "800 °C": {"r²SCAN": -2.0, "PBEsol": -2.4, "RPBE": -1.5, "optB86b-vdW": -1.9}}}, "the lowest form, in r²SCAN": {"form": "The guest is on a site of Nb, 0.02 Å from its centre. Empty site: Nb (5.3 Å from the guest).", "guest's nearest atoms' distances, Å": {"N": [2.17, 2.18, 2.19]}, "guest's Bader charge, e": 0.86, "guest's Bader volume, Å³": 15.4, "guest's moment, μB": 0.0, "relaxation volume, Å³": -3.9, "atoms around the guest (x y z from it, Å)": "N 1.76 -0.01 -1.26; N -0.90 -1.53 -1.26; N -0.86 1.58 1.25; Nb 0.86 -1.52 2.46; Nb -1.76 0.03 2.46; Nb -0.03 3.02 -0.11; Nb 2.64 1.53 -0.01; Nb -0.02 -3.06 -0.01; Nb -2.66 -1.52 0.00; Nb 2.65 -1.53 -0.01; Nb 0.87 1.51 -2.52; Nb 0.87 -1.54 -2.51; Nb -2.66 1.54 0.00; Nb 0.92 1.57 2.48; Nb -1.78 -0.01 -2.52"}, "the highest saddle, in r²SCAN": {"on a hop in which": "an atom of Nb moves 2.99 Å", "that atom's nearest atoms' distances, Å": {"N": [2.02, 2.41], "Nb": [2.58]}, "guest's nearest atoms' distances, Å": {"N": [2.13, 2.19, 2.2]}, "guest's Bader charge, e": 0.93, "guest's Bader volume, Å³": 15.4, "guest's moment, μB": 0.0, "relaxation volume, Å³": -1.2, "atoms around the guest (x y z from it, Å)": "N -0.79 1.61 1.14; N -0.82 -1.52 -1.35; N 1.80 0.02 -1.27; Nb -2.57 1.50 0.01; Nb 0.89 1.52 2.42; Nb 0.06 -3.02 -0.07; Nb 0.96 -1.55 2.48; Nb 2.69 -1.53 -0.04; Nb -1.71 0.02 -2.58; Nb 2.70 1.54 -0.04; Nb 0.09 3.11 -0.07; Nb 0.95 -1.52 -2.55; Nb 0.96 1.55 -2.54; Nb -1.78 -1.46 2.13; Nb -2.68 -1.63 -0.28"}, "path": {"about": "Energies here are r²SCAN's with the quicker settings, over form A, which is the lowest with the final ones. These hops can be repeated without end, and each round advances the guest by 2.65 Å along [1 1 0] on average.", "forms": {"A": {"energy, eV": 0.0, "form": "The guest is on a site of Nb, 0.02 Å from its centre. Empty site: Nb (5.3 Å from the guest)."}, "B": {"energy, eV": 0.0, "form": "The guest is on a site of Nb, 0.08 Å from its centre. Empty site: Nb (3.0 Å from the guest)."}, "C": {"energy, eV": 0.0, "form": "The guest is on a site of Nb, 0.0 Å from its centre. Empty site: Nb (4.3 Å from the guest)."}, "D": {"energy, eV": 0.0, "form": "The guest is on a site of Nb, 0.01 Å from its centre. Empty site: Nb (5.3 Å from the guest)."}, "E": {"energy, eV": 0.0, "form": "The guest is on a site of Nb, 0.02 Å from its centre. Empty site: Nb (3.0 Å from the guest)."}, "F": {"energy, eV": 0.0, "form": "The guest is on a site of Nb, 0.1 Å from its centre. Empty site: Nb (3.1 Å from the guest)."}, "G": {"energy, eV": 0.0, "form": "The guest is on a site of Nb, 0.07 Å from its centre. Empty site: Nb (3.0 Å from the guest)."}}, "hops": [{"from": "B", "to": "C", "in which": "an atom of Nb moves 2.99 Å", "top, eV": 3.08}, {"from": "C", "to": "D", "in which": "an atom of Nb moves 2.99 Å", "top, eV": 3.08}, {"from": "D", "to": "E", "in which": "an atom of Nb moves 2.89 Å", "top, eV": 2.84}, {"from": "E", "to": "F", "in which": "an atom of Nb moves 2.89 Å", "top, eV": 2.84}, {"from": "F", "to": "E", "in which": "an atom of Nb moves 2.89 Å", "top, eV": 2.84}, {"from": "E", "to": "G", "in which": "an atom of Nb moves 2.99 Å", "top, eV": 3.08}, {"from": "G", "to": "E", "in which": "the guest moves 2.99 Å", "top, eV": 3.08}, {"from": "E", "to": "D", "in which": "an atom of Nb moves 2.89 Å", "top, eV": 2.84}, {"from": "D", "to": "C", "in which": "an atom of Nb moves 2.99 Å", "top, eV": 3.08}, {"from": "C", "to": "B", "in which": "an atom of Nb moves 2.99 Å", "top, eV": 3.08}]}, "run_times": ["r²SCAN relaxation of the perfect supercell, in our DFT code (108 atoms): 61 s on 16 vCPUs (AMD EPYC).", "r²SCAN single points at the full cutoff, on the fine mesh with a search for lower electronic states, and on the coarse mesh, in our DFT code, 9 runs (107 to 108 atoms): 606 to 1,171 s each on 16 vCPUs (AMD EPYC, Intel Xeon).", "single points in PBEsol, RPBE, optB86b-vdW, in our DFT code, 3 runs (107 to 108 atoms): 134 to 1,641 s each on 8 vCPUs (AMD EPYC).", "relaxations of a reference crystal or molecule in each functional, in our DFT code, 6 runs (1 to 9 atoms): 7 to 87 s each on 8 vCPUs (AMD EPYC).", "a search for forms and paths with the learned potential PET-OMat-S 1.0, which only proposes structures (107 atoms): 804 s on 8 vCPUs (AMD EPYC).", "a stretch of the search for the lowest path, which is many r²SCAN relaxations and elastic bands, in our DFT code, 3 runs (107 atoms): 592 to 3,106 s each on 16 vCPUs (AMD EPYC).", "a search for single sites' forms with the learned potential PET-OMat-S 1.0, which only proposes structures (107 atoms): 229 s on 4 vCPUs (Intel Xeon).", "r²SCAN relaxations of one site, in our DFT code (107 atoms): 442 s on 8 vCPUs (AMD EPYC)."]}